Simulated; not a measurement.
{"formula": "CaGe2O5", "space_group": "Pbam", "property": "band gap's change with temperature", "method": {"name": "the non-adiabatic theory of Allen, Heine and Cardona, with r²SCAN's electrons and harmonic phonons from displaced atoms in a supercell, and a learned potential's thermal expansion", "program": "VASP 6.6.1, with our DFT code for the Born charges, the electronic permittivity and the expansion's effect on the gap; UPET 0.3.1 for the learned potentials; phonopy 4.13.0 to test the phonons; and our own scripts for the force constants, the longest polar waves, Fröhlich's estimate and the expansion", "known_error": "In our tests on tetrahedral group IV, III–V and II–VI semiconductors, 12 slopes near 300 K were typically 12% off measurement, mostly too gentle, and 15 zero-point shifts 40% off (most against the values in Miglio et al., arXiv:2011.12765), mostly too large in size, but other crystals may err far more: in LiH the method missed nearly all of the gap's measured fall from 0 to 300 K."}, "notes": ["Each shift, and each change of the cell, is from the static crystal, whose atoms are at rest. A band edge's shift is positive upward in energy. The edges' wave vectors are the ground state's, and a real or warm crystal may order its valleys otherwise. Excitons, spin–orbit coupling and the phonons' anharmonicity are left out.", "The thermal expansion is by the quasi-harmonic approximation to first order, in the learned potential PET-OMAD, on a structure that the potential relaxed and DFT didn't. Its strains are put on the cell that is given, and DFT gives their effect on the gap.", "Such potentials' expansions are typically 10 to 20% off measurement, and sometimes far more, and they often err on which axis expands more.", "The phonons were calculated in one supercell, of 64 atoms and with one wave vector for its electrons, and interpolated to a mesh of 10×10×16, with a correction for longer polar waves.", "A broadening of the levels by 20 meV leaves the polar phonons' part of the slope unsure by about 20%, and usually too steep.", "Fröhlich's binding, αħω, is what the field of the polar phonons alone would give a carrier at its band edge, and is only for comparison. Its mass is the square of the mean of √m over directions and over the edge's bands, a polar phonon's energy from the edge.", "A band edge's k is in the reciprocal vectors of the cell that is given.", "The gap at 300 K is the ground state's gap plus the shift, so it has that gap's error.", "The remaining notes are on the crystal's structure and ground state.", "The measured crystal that matches it was made under high pressure, and may be only metastable at normal pressure.", "The gap in r²SCAN is typically 20 to 30% too narrow, by our tests."], "caution": "Some of these results are doubtful; see the notes after them.", "values": {"slope_at_300_K_meV_per_K": -0.85, "zero_point_shift_meV": -670, "shift_at_300_K_meV": -803, "change_from_0_to_300_K_meV": -133, "band_gap_at_300_K_in_r²SCAN_eV": 2.97, "by_vibrations_at_a_fixed_lattice": {"slope_at_300_K_meV_per_K": -0.61, "zero_point_shift_meV": -581, "shift_at_300_K_meV": -676}, "by_thermal_expansion": {"slope_at_300_K_meV_per_K": -0.24, "zero_point_shift_meV": -89, "shift_at_300_K_meV": -127}, "valence_edge_at_a_fixed_lattice": {"at": "a point near k = (0, 0.25, 0.5)", "slope_at_300_K_meV_per_K": 0.4, "zero_point_shift_meV": 411, "shift_at_300_K_meV": 475}, "conduction_edge_at_a_fixed_lattice": {"at": "Γ", "slope_at_300_K_meV_per_K": -0.21, "zero_point_shift_meV": -171, "shift_at_300_K_meV": -201}, "frohlich_coupling": {"hole": 6.3, "electron": 1.3}, "frohlich_binding_meV": {"hole": 503, "electron": 106}, "frohlich_mass_m_e": {"hole": 7.4, "electron": 0.33}, "mean_electronic_permittivity": 3.6, "mean_static_permittivity": 10.0, "mean_polar_phonon_meV": 81, "mean_phonon_meV": 51, "rms_displacement_along_one_axis_pm": {"O": {"0 K": 5.1, "300 K": 7.0}, "Ca": {"0 K": 4.4, "300 K": 6.9}, "Ge": {"0 K": 3.2, "300 K": 5.4}}, "volume_change_in_a_learned_potential_percent": {"0 K": 0.87, "300 K": 1.25}, "axes_change_at_300_K_in_a_learned_potential_percent": {"a": 0.67, "b": 0.27, "c": 0.3}}, "measured": ["Measured on CaGe2O5 (phase not stated): static permittivity 10.9 (ceramic, at 10 GHz)."], "structure": {"cell": {"a": 7.314, "b": 8.294, "c": 5.722}, "sites": [["Ca", "4g", 0.1352, 0.3337, 0], ["Ge", "4e", 0, 0, 0.2466], ["Ge", "4h", 0.1086, 0.6458, 0.5], ["O", "4f", 0, 0.5, 0.2918], ["O", "4g", 0.1573, 0.0552, 0], ["O", "4h", 0.1567, 0.0719, 0.5], ["O", "8i", 0.1057, 0.7926, 0.2602]], "relaxed_in": "r²SCAN", "starting_structure": "a measured one from the Crystallography Open Database"}, "ground_state": {"method": "r²SCAN", "program": "our DFT code", "energy_above_hull_meV_per_atom": 0, "band_gap_eV": 3.77, "magnetic_order": "none"}, "notes_on_the_results": {"notes": ["A second learned potential, PET-MAD, gives its own expansion, likewise of a structure that it relaxed, which moves the gap by −87 meV at 0 K and −121 meV at 300 K, with a slope of −0.217 meV/K.", "Halving that mesh moves the shifts at 0 and 300 K by 12 and 9 meV, and the slope by 0.02 meV/K.", "Another valley lies close to the valence edge, and may shift differently.", "A hole couples so strongly that it may well trap itself, which this theory leaves out.", "In VASP's runs for the vibrations, the gap between the wave vectors of the ground state's edges is 3.73 eV before any shift."]}, "run_times": {"this_property": ["Our DFT code, r²SCAN single point (32 atoms, 24 k-points): 15 s on 4 vCPUs (AMD EPYC).", "Our DFT code, r²SCAN DFPT permittivity and Born charges with their ground state (32 atoms, 24 k-points, further k-points of its own for the field's response): 35 s on 16 vCPUs (AMD EPYC).", "The learned potential PET-OMAD, relaxation, and quasi-harmonic phonons in supercells (32-atom unit cell): 2.9 min on 16 vCPUs (Intel Xeon).", "Our DFT code, r²SCAN single point, 7 runs (32 atoms, 120 k-points): 11 to 16 s each on 16 vCPUs (AMD EPYC), summing to 91 s.", "Our DFT code, r²SCAN single point with band energies, 7 runs (32 atoms, 24 k-points): from 11 s to 16 s (both of those: bands at 49 k-points) on 16 vCPUs (AMD EPYC), summing to 98 s.", "Our DFT code, r²SCAN single point with band energies, 3 runs (32 atoms, 24 k-points): from 13 s (bands at 6 k-points) to 23 s (bands at 14 k-points) on 4 vCPUs (AMD EPYC), summing to 59 s.", "The learned potential PET-MAD, relaxation, and quasi-harmonic phonons in supercells (32-atom unit cell): 5.7 min on 16 vCPUs (AMD EPYC)."]}}